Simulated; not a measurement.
{"series": "MoO2Br2* → MoO2Br* + Br* on Mo₃Si(110)", "what_changes": "the layer that covers the face", "about": "These values are gathered from the members' own records, and the series may have further members that aren't given here. A pair of members is compared in the methods that have both. The methods disagree on it if two put it in opposite orders, each by more than any stated margin, and it's otherwise too close to tell if one is within that margin. Signs are counted likewise. A percentage is null where the mean size is within the margin. Agreement between methods doesn't show that they're right.", "quantities": [{"quantity": "the top above the free molecule, in eV", "methods_and_checks": ["Plane-wave PAW DFT. rev-vdW-DF2 made the structures and vibrations, from starts that learned potentials proposed, and r²SCAN+rVV10, optB88-vdW and RPBE are single points on those structures. optB88-vdW is close kin to rev-vdW-DF2, so their agreement shows little. RPBE has no dispersion, so it binds large fragments too weakly, to the slab and to each other. A star marks what is adsorbed. Energies are electronic, with no zero-point energy unless they say so. PET-MAD ran with D3 dispersion. A covered cell keeps its whole layer, and no barrier to getting through that is counted. Against 15 barriers of small molecules on Ru, Rh, Ir and NiAl, derived from measurements (three are those of functionals that match molecular beams, one of them RPBE), the mean absolute error was 0.41 eV (46% of the mean size) in rev-vdW-DF2, 0.50 (55%) in r²SCAN+rVV10, 0.35 (39%) in optB88-vdW and 0.16 (18%) in RPBE. On average rev-vdW-DF2 put the 7 from the gas 0.56 eV (77%) too low, the 5 splittings on the surface 0.29 eV (31%) too low and the 3 recombinations 0.28 eV (22%) too high. In rev-vdW-DF2, 29 differences between them of over 0.2 eV (0.87 on average) were 58% off, and 86% had the right sign. So rev-vdW-DF2 missed our pass mark (0.2 eV and 25%, with differences under 50% off and 85% right in sign). RPBE met it. Trends between faces are barely tested. No measured case had a halogen, a precursor or a large ligand, or was on Mo or a silicide. That check is of clean faces. Among spectators only two values were checked, water's binding among O on Ru and CO's barrier to burning among O on Rh (with 0.44 of a layer, against the measured 0.5), and the mean absolute error was 0.18 eV (20% of the mean size) in rev-vdW-DF2, 0.33 (37%) in r²SCAN+rVV10, 0.18 (21%) in optB88-vdW and 0.27 (30%) in RPBE. These are too few for a pass."], "members": [{"member": "none", "rev-vdW-DF2": -2.88, "r²SCAN+rVV10": -3.05, "optB88-vdW": -2.86, "RPBE": -1.06}, {"member": "N(CH3)2*, 5 in the cell, or 3.7 a nm²", "note": "Its own record lists doubts. ", "r²SCAN+rVV10": -2.23, "optB88-vdW": -1.9, "RPBE": 0.74}, {"member": "I*, 8 in the cell, or 5.9 a nm²", "note": "On the lowest proposed path DFT couldn't converge this step's saddle, so the barrier is only an estimate, which may be too high or too low. Its own record lists doubts. ", "rev-vdW-DF2": -0.33, "r²SCAN+rVV10": -0.41, "optB88-vdW": -0.28, "RPBE": 2.15}, {"member": "Br*, 10 in the cell, or 7.4 a nm²", "note": "On the lowest proposed path DFT couldn't converge this step's saddle, so the barrier is only an estimate, which may be too high or too low. Its own record lists doubts.", "rev-vdW-DF2": 1.01, "r²SCAN+rVV10": 0.94, "optB88-vdW": 1.18, "RPBE": 3.86}, {"member": "CH3*, 10 in the cell, or 7.4 a nm²", "note": "Its own record lists doubts. ", "rev-vdW-DF2": 0.22, "r²SCAN+rVV10": 0.0, "optB88-vdW": 0.25, "RPBE": 3.43}, {"member": "Cl*, 10 in the cell, or 7.4 a nm²", "note": "On the lowest proposed path DFT found no saddle, and its start relaxed straight to the products. Its own record lists doubts. ", "r²SCAN+rVV10": -0.84, "optB88-vdW": -0.55, "RPBE": 1.95}, {"member": "Si*, 12 in the cell, or 8.9 a nm²", "note": "Its own record lists doubts.", "rev-vdW-DF2": -2.42, "r²SCAN+rVV10": -2.84, "optB88-vdW": -2.46, "RPBE": -0.83}, {"member": "O*, 16 in the cell, or 11.8 a nm²", "note": "Its own record lists doubts. ", "r²SCAN+rVV10": -2.43, "optB88-vdW": -2.01, "RPBE": 0.49}, {"member": "H*, 20 in the cell, or 14.8 a nm²", "note": "Its own record lists doubts. ", "rev-vdW-DF2": -1.61, "r²SCAN+rVV10": -2.26, "optB88-vdW": -1.42, "RPBE": 0.17}, {"member": "Mo*, 24 in the cell, or 17.7 a nm²", "note": "Its own record lists doubts.", "rev-vdW-DF2": -7.48, "r²SCAN+rVV10": -8.24, "optB88-vdW": -7.44, "RPBE": -5.7}, {"member": "Si*, 28 in the cell, or 20.7 a nm²", "note": "Its own record lists doubts. ", "r²SCAN+rVV10": -3.86, "optB88-vdW": -4.19, "RPBE": -2.23}]}]}